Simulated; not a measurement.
{"formula": "Rb2U3TcO12", "space_group": "R-3m", "property": "orbital make-up of the electronic states", "method": {"name": "r²SCAN, with Löwdin's projections of the states", "program": "our DFT code", "known_error": "In our tests on 61 crystals, our DFT code and VASP agreed within 0.05 eV on a centre and 1 point on a share nine times in ten, but another choice of orbitals often changes a share by 10 to 60% of itself, and typically moves a centre by 0.1 eV, or by 0.3 for an early metal's d and 0.7 for a metal's p."}, "notes": ["Our DFT code projects the states on free atoms' orbitals, made orthogonal by Löwdin's method, and our own script averages over energy, so counts and shares are approximate.", "A shell's centre is the mean energy of the middle 80% of its filled states, over all its element's atoms, and its marks are the means around their 10% and 90% points. Its count includes its share of the bonds, so a formally empty shell has one too.", "What a shell has below the lowest energy that is counted, as in the 2s bands of N, O and F, is left out, so its count can be short.", "Energies are from the valence-band top, and states are counted down to −12 eV, or −17 for Rb 4p. A shell may have gaps between its marks, so its centre is a mean and needn't be a level. Weight in a distant band can pull a mark far out, and the centre too.", "In reality the 5f states of U are much changed by spin–orbit coupling and by correlation, which are left out, so their figures are only a rough guide.", "The shares of the highest filled and the lowest empty state are means over any states that are degenerate with them. Those within 0.3 eV can differ, since a flatter band nearby can outweigh that state.", "The rest of the states lies in shells that aren't named, such as most elements' outer s, or in no orbital, as between the atoms. Most metals' empty p shells aren't projected on, so their neighbours' counts and shares take in part of that weight.", "The d shell of U is wide enough to take in part of the neighbours' states, so its weight in the filled states can be too high.", "These states are calculated without spin–orbit coupling, which would split Rb 4p.", "The remaining notes are on the crystal's structure and ground state.", "With spin–orbit coupling a gap in r²SCAN is usually too narrow, so it needn't be nearer the real one than the gap without.", "r²SCAN can choose the wrong magnetic order, or give one to a crystal that really has none."], "caution": "The crystal's structure or ground state is in some doubt; see the notes after the results.", "values": {"filled_shells": {"Rb 4p": {"electrons_per_atom": 6.0, "centre_eV": -10.74, "lower_mark_eV": -10.8, "upper_mark_eV": -10.7}, "U 6d": {"electrons_per_atom": 1.7, "centre_eV": -4.38, "lower_mark_eV": -5.7, "upper_mark_eV": -2.8}, "U 5f": {"electrons_per_atom": 2.4, "centre_eV": -3.06, "lower_mark_eV": -4.4, "upper_mark_eV": -1.4}, "Tc 4d": {"electrons_per_atom": 4.6, "centre_eV": -3.45, "lower_mark_eV": -6.1, "upper_mark_eV": -0.2}, "O 2p": {"electrons_per_atom": 4.6, "centre_eV": -3.34, "lower_mark_eV": -5.3, "upper_mark_eV": -1.6}}, "shares_within_0.3_eV_of_the_valence_band_top_percent": {"Tc 4d": 49, "O 2p": 35, "U 5f": 11, "U 6d": 3, "the rest": 2}, "shares_within_0.3_eV_of_the_conduction_band_bottom_percent": {"U 5f": 99}, "shares_of_the_highest_filled_state_percent": {"Tc 4d": 53, "O 2p": 42, "U 6d": 4, "the rest": 1}, "shares_of_the_lowest_empty_state_percent": {"U 5f": 99}, "other_spins_edge_below_the_valence_band_top_eV": 1.22, "other_spins_edge_above_the_conduction_band_bottom_eV": 0.04, "top_and_bottom_have_opposite_spins": false}, "structure": {"cell": {"a": 7.867, "c": 18.056}, "sites": [["Rb", "6c", 0, 0, 0.3677], ["U", "9d", 0.5, 0, 0.5], ["Tc", "3a", 0, 0, 0], ["O", "18h", 0.1206, 0.8794, 0.9388], ["O", "18h", 0.1275, 0.8725, 0.1947]], "relaxed_in": "r²SCAN", "starting_structure": "a calculated one from the Alexandria database"}, "ground_state": {"method": "r²SCAN", "program": "our DFT code", "energy_above_hull_meV_per_atom": 43, "magnetic_order": "ferromagnetic", "kind_of_order_is_decided_in_this_method": false}, "notes_on_the_results": {"notes": ["The highest energy at which Rb 4p holds most of the states is −10.68 eV, and the next band begins 4.10 eV above that.", "The remaining notes are on the crystal's structure and ground state.", "The magnetic order is undecided, since the lowest states are too close to rank with confidence.", "The gap depends on the order: in r²SCAN and on the same k-points, another state, with opposed spins and no net moment, has a gap that is 0.06 eV wider.", "Without a U, the gap in r²SCAN of a compound with moments on an open d shell can be several times too narrow."]}, "run_times": {"this_property": ["Our DFT code, r²SCAN single point with density of states (18 atoms, 5×5×5 k-mesh, 9×9×9 k-mesh for the density of states, spin-polarised): 66 s on 16 vCPUs (Intel Xeon)."]}}